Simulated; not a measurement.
{"formula": "CuMnP2Se6", "space_group": "C2", "property": "plasma frequency and Fermi velocity", "method": {"name": "r²SCAN+rVV10", "program": "The DFT code and BoltzTraP2 26.3.1", "known_error": "In our tests on 28 metals, its plasma frequencies missed the measured ones by 13% in the median and were mostly too high, most of all in the magnets Fe and FeSn, at 1.7 and 2.6 times the measured."}, "notes": ["BoltzTraP2 interpolated the bands from 728 irreducible k-points. The sums over the Fermi surface are at 300 K, without spin–orbit coupling. The plasma frequency is Drude's, unscreened. All electrons are taken to have one mean free path λ, which isn't calculated. Correlations that make electrons heavier are left out.", "These are the figures of the magnetic order that is given, and can change much with that order.", "The remaining notes are on the crystal's structure and ground state.", "Without a U, r²SCAN+rVV10 can turn an insulating sulfide or selenide with moments into a metal, as r²SCAN did GaV₄S₈ in our tests, though most such metals had no gap in HSE06 either.", "r²SCAN+rVV10 can give a metal moments that are too large, or that the real one lacks, and can choose the wrong order."], "values": {"plasma_frequency_eV": 1.28, "rms_fermi_velocity_1e5_m_per_s": 2.13, "resistivity_times_mean_free_path_1e-16_ohm_m2": 68.1, "lowest_plasma_frequency_eV": 1.03, "highest_plasma_frequency_eV": 1.5, "resistivity_times_mean_free_path_along_best_axis_1e-16_ohm_m2": 55.7, "resistivity_times_mean_free_path_along_worst_axis_1e-16_ohm_m2": 91.1, "spin_polarisation_of_current_percent": 100}, "structure": {"cell": {"a": 6.208, "b": 10.903, "c": 6.951, "beta": 105.96}, "sites": [["Cu", "2a", 0, 0, 0], ["Mn", "2a", 0, 0.6743, 0], ["P", "4c", 0.0552, 0.3392, 0.1659], ["Se", "4c", 0.2422, 0.8413, 0.2526], ["Se", "4c", 0.256, 0.5079, 0.2425], ["Se", "4c", 0.2524, 0.6702, 0.7497]], "relaxed_in": "r²SCAN+rVV10", "starting_structure": "a calculated one, made by putting other elements into a structure from the Materials Project or the Crystallography Open Database and relaxing it with the learned potential PET-OMat"}, "ground_state": {"method": "r²SCAN+rVV10", "program": "dft", "energy_above_hull_meV_per_atom": 3, "magnetic_order": "ferromagnetic"}, "notes_on_the_results": {"notes": ["The plasma frequency is 1.50 eV at 7° from a, 1.27 along b and 1.03 at 7° from the normal to the ab plane, with a root mean square of 1.28.", "The resistivity times λ is 55.7 × 10⁻¹⁶ Ω m² at 5° from the normal to the bc plane, 66.1 along b and 91.1 at 5° from c, with a harmonic mean of 68.1.", "The mean plasma frequency is 1.28 eV for the majority spin and 0.00 eV for the minority spin, which add in squares. In these sums the two spins have 0.31 and 0.00 states per eV and atom. With one relaxation time, the current's spin polarisation is 100%, in favour of the majority spin."]}, "run_times": {"this_property": ["r²SCAN+rVV10 single point with band energies, 5 runs (10 atoms, 8×8×8 k-mesh, spin-polarised): from 57 s (bands at 110 k-points) to 1.9 min (bands at 728 k-points) on 16 vCPUs (AMD EPYC), summing to 7.4 min.", "BoltzTraP2, band interpolation and Boltzmann transport, 3 runs (10 atoms): from 3 s (5 bands, 110 irreducible k-points) to 4 s (6 bands, 728 irreducible k-points) on 4 vCPUs (Intel Xeon), summing to 11 s.", "Together these used 2.0 vCPU-hours."]}}